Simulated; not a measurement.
{"formula": "Mg2GeO4", "space_group": "Imma", "property": "point defect", "of": {"defect": "Al on Ge's site"}, "method": {"name": "HSE06 supercell at one k-point, with the atoms held where r²SCAN left them after a search in PBEsol, and corrected for its size", "program": "VASP 6.6.1, with our DFT code for the band gap and the permittivities, and pydefect 0.10.1 for the correction", "known_error": "Only two deep acceptors' levels were checked, which were 0.06 and 0.13 eV deeper than measured; it binds localised holes less deeply than our study in r²SCAN, by up to 2 eV in the widest gaps."}, "notes": ["Charges from +1 to −1 were calculated, in a supercell of 84 atoms whose images lie 10.2 Å apart. There, at one mean-value k-point, away from Γ, VASP relaxed eleven defect structures with PBEsol, and then, with r²SCAN, the best at each charge that the defect held. A relaxation stops, often at its first step in the second functional, once it is predicted to gain under 4 meV more in the first or 8 meV in the second, and that gain is counted. One that runs out of steps may have up to 50 meV left. The size correction (after Kumagai and Oba) uses a static permittivity of 7.1 to 12.8 by axis.", "Only the nearest neighbours are listed, so longer bonds may be left out.", "The remaining notes are on the crystal's structure and ground state.", "The gap in r²SCAN is typically 20 to 30% too narrow, by our tests."], "caution": "Some of these results are doubtful; see the notes after them.", "values": {"host_band_gap_eV": 4.93, "stable_charges": [0, -1], "further_charges_may_be_stable": true, "transition_levels": [{"charges": "0/-1", "above_valence_band_eV": 1.0, "below_conduction_band_eV": 3.92}]}, "structure": {"cell": {"a": 5.891, "b": 5.871, "c": 8.355}, "sites": [["Mg", "4c", 0.25, 0.25, 0.25], ["Mg", "4e", 0, 0.25, 0.6396], ["Ge", "4a", 0, 0, 0], ["O", "8h", 0, 0.0141, 0.2208], ["O", "8i", 0.2221, 0.25, 0.0007]], "relaxed_in": "r²SCAN", "starting_structure": "a guess, made by putting other elements into another crystal's structure, and relaxing or resizing it with learned potentials"}, "ground_state": {"method": "r²SCAN", "program": "our DFT code", "energy_above_hull_meV_per_atom": 52, "magnetic_order": "none"}, "notes_on_the_results": {"notes": ["VASP then ran HSE06 on two of the defect's structures and on the perfect cell, with the atoms held. Those are the states that were stable in r²SCAN or might become so, and the hybrid hasn't tested any other charge. The valence-band top is the perfect cell's highest level, moved by r²SCAN's step from its k-point to the true top, and the gap of 4.9 eV is HSE06's by our DFT code.", "As the Fermi level rises through the gap, the defect's charge goes from 0 to −1. (0/−1) lies 1.00 eV above the valence-band top and 3.92 eV below the conduction-band bottom. No positive state was found to be stable in the gap (but no starting structure put a second hole into the first one's distortion).", "Counting from the valence-band top, the study from r²SCAN's energies, in the same gap, has (0/−1) at 1.80 eV. That study's energy at a charge of 0 isn't plain r²SCAN's, whose self-interaction tends to spread a carrier. The trapped hole's energy is taken from its orbital, as calculated in the same structure without that carrier.", "At a charge of −1, it has 6 O at 1.86 to 2.00 Å, where Ge had 6 O at 1.85 to 1.97 Å. At a charge of 0, with one unpaired electron and 71% of the atoms' spin on one O, it has 6 O at 1.81 to 1.97 Å, where Ge had 6 O at 1.85 to 1.97 Å.", "With self-interaction taken out, the study in r²SCAN traps a hole 1.80 eV from the valence-band top, at a charge of 0. Methods can differ by half an eV or more on such a carrier, even on one structure.", "HSE06 often makes so wide a gap too narrow, by a few tenths of an eV or, in the widest, by over 2 eV, so levels may lie further from one edge or both than is given, and one just inside the true gap may be missed.", "The remaining notes are on the crystal's structure and ground state.", "The crystal lies 52 meV per atom above another structure of this formula, a measured one (COD 9010486) in space group Fd-3m."]}, "run_times": {"this_property": ["Our DFT code, r²SCAN single point (14 atoms, 72 k-points): 4 s on 4 vCPUs (AMD EPYC).", "Our DFT code, HSE06 single point with band energies (14 atoms, 48 k-points, bands at 2 k-points): 36 s on 16 vCPUs (AMD EPYC).", "Our DFT code, r²SCAN single point with band energies (14 atoms, 5×5×5 k-mesh, bands at 4 k-points): 5 s on 4 vCPUs (AMD EPYC).", "Our DFT code, r²SCAN DFPT Γ-point phonons, permittivity and Born charges with their ground state (14 atoms, 72 k-points, further k-points of its own for the field's response): 20 s on 16 vCPUs (AMD EPYC).", "pydefect, finite-size charge corrections, 18 runs: 2 s each on 4 vCPUs, summing to 36 s.", "Its runs, timed or not, include those on the perfect crystal, and the semilocal search for the defect's structures."]}}